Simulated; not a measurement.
{"formula": "Y4P2Se", "space_group": "R-3m", "property": "orbital make-up of the electronic states", "method": {"name": "r²SCAN+rVV10, with Löwdin's projections of the states", "program": "our DFT code", "known_error": "In our tests on 61 crystals, our DFT code and VASP agreed within 0.05 eV on a centre and 1 point on a share nine times in ten, but another choice of orbitals often changes a share by 10 to 60% of itself, and typically moves a centre by 0.1 eV, or by 0.3 for an early metal's d and 0.7 for a metal's p."}, "notes": ["Our DFT code projects the states on free atoms' orbitals, made orthogonal by Löwdin's method, and our own script averages over energy, so counts and shares are approximate.", "A shell's centre is the mean energy of the middle 80% of its filled states, over all its element's atoms, and its marks are the means around their 10% and 90% points. Its count includes its share of the bonds, so a formally empty shell has one too.", "Energies are from the Fermi level, and states are counted down to −17 eV. A shell may have gaps between its marks, so its centre is a mean and needn't be a level. Weight in a distant band can pull a mark far out, and the centre too.", "Densities of states are of both spins, and are converged to about 5%, except beside narrow peaks and in dips. Those at the Fermi level are averaged over about 0.1 eV, so beside a steep edge they take in its tail.", "The rest of the states lies in shells that aren't named, such as most elements' outer s, or in no orbital, as between the atoms. Most metals' empty p shells aren't projected on, so their neighbours' counts and shares take in part of that weight.", "The d shell of Y is wide enough to take in part of the neighbours' states, so its weight in the filled states and at the Fermi level can be too high.", "These states are calculated without spin–orbit coupling, which would split Se 4p.", "The remaining notes are on the crystal's structure and ground state.", "r²SCAN+rVV10 can give a metal moments that are too large, or that the real one lacks, and can choose the wrong order."], "values": {"filled_shells": {"Y 4d": {"electrons_per_atom": 2.0, "centre_eV": -2.75, "lower_mark_eV": null, "upper_mark_eV": -0.3}, "P 3p": {"electrons_per_atom": 3.9, "centre_eV": -3.19, "lower_mark_eV": -4.3, "upper_mark_eV": -2.3}, "Se 4p": {"electrons_per_atom": 4.7, "centre_eV": -4.61, "lower_mark_eV": -5.7, "upper_mark_eV": -3.3}}, "states_at_the_fermi_level_per_eV_per_atom": 0.38, "mean_states_per_eV_per_atom_in_ranges_from_the_fermi_level": {"−1.5 to 0 eV": 0.38, "−0.3 to 0 eV": 0.5, "0 to 0.3 eV": 0.36, "0 to 1.5 eV": 0.48}, "shares_at_the_fermi_level_percent": {"Y 4d": 88, "P 3p": 3, "Se 4p": 2, "the rest": 7}, "states_at_the_fermi_level_per_eV_per_atom_of_its_element": {"Y 4d": 0.59, "P 3p": 0.043, "Se 4p": 0.06}}, "structure": {"cell": {"a": 3.962, "c": 38.862}, "sites": [["Y", "6c", 0, 0, 0.1273], ["Y", "6c", 0, 0, 0.2864], ["P", "6c", 0, 0, 0.4199], ["Se", "3a", 0, 0, 0]], "relaxed_in": "r²SCAN+rVV10", "starting_structure": "a calculated one from the Alexandria database"}, "ground_state": {"method": "r²SCAN+rVV10", "program": "our DFT code", "energy_above_hull_meV_per_atom": 41, "magnetic_order": "antiferromagnetic"}, "notes_on_the_results": {"notes": ["Part of Y 4d lies far down, among the s bands, which pull its lower mark down to −8.2 eV, so that isn't given as a value.", "Within 1.5 eV of the Fermi level the density of states, per eV and atom and averaged over about 0.1 eV, is highest (0.84) at +0.70 eV. It stays above half of that from +0.48 to +1.03 eV. Unaveraged, it is under 0.002, as in a gap or a very light band, from about −1.87 to −1.42 eV."]}, "run_times": {"this_property": ["Our DFT code, r²SCAN+rVV10 single point with density of states (14 atoms, 10×10×10 k-mesh, 19×19×19 k-mesh for the density of states, spin-polarised): 2.7 min on 16 vCPUs (AMD EPYC)."]}}